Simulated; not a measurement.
{"formula": "TeO2", "space_group": "P2_12_12_1", "property": "point defect", "of": {"defect": "Sb on Te's site"}, "method": {"name": "r²SCAN supercell at one k-point, searched from several starting structures in PBEsol, corrected for its size, and set against HSE06's band edges", "program": "VASP 6.6.1, with our DFT code for the band edges and the permittivity, and pydefect 0.10.1 for the correction", "known_error": "Twenty donors' levels were 0.15 eV from measured ones on average, but the seven deeper than 0.1 eV were 0.4 off and the worst 1.4, and localised holes were up to 0.8 eV too deep; formation energies were 0.5 eV off for Schottky and Frenkel pairs, nearly all in halides, and a like calculation of neutral oxygen vacancies was 0.8 eV off."}, "notes": ["Charges from +1 to −1 were calculated, in a supercell of 48 atoms whose images lie 9.8 Å apart. There, at one mean-value k-point, away from Γ, VASP relaxed eight defect structures with PBEsol, and then, with r²SCAN, the best at each charge that the defect held. A relaxation stops, often at its first step in the second functional, once it is predicted to gain under 4 meV more in the first or 8 meV in the second, and that gain is counted. One that runs out of steps may have up to 50 meV left. The size correction (after Kumagai and Oba) uses a static permittivity of 11 to 22 by axis.", "The remaining notes are on the crystal's structure and ground state.", "The gap in r²SCAN is typically 20 to 30% too narrow, by our tests.", "With spin–orbit coupling a gap in r²SCAN is usually too narrow, so it needn't be nearer the real one than the gap without."], "caution": "Some of these results are doubtful; see the notes after them.", "values": {"host_band_gap_eV": 4.25, "stable_charges": [1, 0, -1], "transition_levels": [{"charges": "+1/0", "above_valence_band_eV": null, "below_conduction_band_eV": null}, {"charges": "0/-1", "above_valence_band_eV": 1.19, "below_conduction_band_eV": 3.05, "kind": "hole localised at the defect"}], "formation_energy_with_fermi_level_at_valence_band_top_eV": {"+1": 0.5, "0": 1.45, "-1": 2.64}, "formation_energy_with_fermi_level_in_mid_gap_eV": 0.51, "growth_for_these_energies": {"favours_the_defect": "most", "chemical_potentials_from_elements_at_0_K_eV": {"Sb": -1.32, "Te": 0.0}, "in_equilibrium_with": ["solid SbO₂ from the Materials Project"]}, "unpaired_electrons": {"+1": 0, "0": 1, "-1": 0}}, "structure": {"cell": {"a": 4.433, "b": 4.882, "c": 8.785}, "sites": [["Te", "4a", 0.1184, 0.0321, 0.3975], ["O", "4a", 0.1712, 0.2464, 0.2246], ["O", "4a", 0.2252, 0.3572, 0.5397]], "relaxed_in": "r²SCAN", "starting_structure": "a measured one from the Crystallography Open Database"}, "ground_state": {"method": "r²SCAN", "program": "our DFT code", "energy_above_hull_meV_per_atom": 0, "magnetic_order": "none"}, "notes_on_the_results": {"notes": ["Aligned by the mean electrostatic potential, HSE06's valence-band top lies 0.50 eV below r²SCAN's, and its conduction-band bottom 0.28 eV above r²SCAN's, whose gap is 3.46 eV with the supercell's settings. These values leave out spin–orbit coupling, which narrows the ground state's gap by 0.13 eV. Unless it is said below, a deep level stays put while those edges move, so its depth changes by that edge's shift.", "The level (+1/0) isn't settled, since if the localised hole comes out too deep, it comes out too near the valence band. The crossing (+1/−1) doesn't depend on that, and lies 1.07 eV above the valence-band top. At the level (0/−1) the hole is localised on a single Sb (one with 4 O neighbours). Its energy is taken from the orbital that it empties, in the distorted cell with that orbital filled, since r²SCAN would spread it out, and moves with the valence-band top from r²SCAN to HSE06. In our tests holes that spread this far over their neighbours came out 0.2 to 0.3 eV too deep in a cell of the usual size.", "At a charge of −1, it has 4 O at 1.95 to 2.26 Å, where Te had 4 O at 1.86 to 2.18 Å. At a charge of +1, it has 5 O at 1.87 to 2.20 Å, where Te had 4 O at 1.86 to 2.18 Å, and lies 0.5 Å off the site, and one O atom has moved 1.3 Å off its site. At a charge of 0 the defect has the localised hole. 35% of its orbital is on one Sb, with 41% in all on four O nearby. The Sb's 4 bonds to O, of 1.95 to 2.26 Å, shorten by between 0.05 and 0.15 Å. The Sb moves 0.21 Å relative to those neighbours.", "The following capture's numbers are only for information, and aren't settled, since the carrier is loosely trapped, and in GaN such a one's emission came out 0.8 eV too low. At a charge of 0 the defect can capture an electron from the conduction-band bottom, which frees 3.05 eV. The atoms then move, by 3.9 amu^½ Å in mass-weighted distance, and give 0.98 eV to phonons, so the emission peaks at 2.08 eV. Of that relaxation, 0.36 eV is the correction for the cell's size, mostly for the ions' polarisation beyond it. The motion and its forces are only those within the cell. By the forces that set off that motion, the phonons' mean energy is 61 meV, and so the Huang–Rhys factor is 16. That makes the band 0.57 eV wide at half its height in the cold, and 0.63 eV at 300 K. The two states' parabolas cross 1.1 eV up, which is the classical barrier to capture without light. Any error in HSE06's gap passes into these energies.", "Whether the perfect crystal traps a hole as deeply isn't known.", "These numbers aren't settled, and are only for information. Counted from the valence-band top, the runs put the level (+1/0) at 0.95 eV.", "O₂ is taken as no richer than at 1000 K and 1 bar, and all else is at 0 K. With the Fermi level less than 1.61 eV below the conduction-band bottom its energy is below zero, so it would form until it had pushed the Fermi level back.", "The charge 0 is stable by only 0.12 eV, which is within this method's error, so it may not be stable at all. Only the nearest neighbours are listed, so longer bonds may be left out. HSE06 often makes so wide a gap too narrow, by a few tenths of an eV or, in the widest, by over 2 eV, so levels may lie further from one edge or both than is given, and one just inside the true gap may be missed. The edges' error also passes into the formation energies of charged states, and of those with a shallow or localised carrier."]}, "run_times": {"this_property": ["Our DFT code, r²SCAN single point (12 atoms, 48 k-points): 8 s on 4 vCPUs (AMD EPYC).", "Our DFT code, HSE06 single point with band energies (12 atoms, 32 k-points, bands at 4 k-points): 43 s on 16 vCPUs (AMD EPYC).", "Our DFT code, r²SCAN single point with band energies (12 atoms, 108 k-points, bands at 4 k-points): 9 s on 4 vCPUs (AMD EPYC).", "Our DFT code, r²SCAN DFPT Γ-point phonons, permittivity and Born charges with their ground state (12 atoms, 48 k-points, further k-points of its own for the field's response): 21 s on 16 vCPUs (AMD EPYC).", "pydefect, finite-size charge corrections, 14 runs: 2 to 3 s each on 4 vCPUs (AMD EPYC), summing to 33 s.", "Its runs, timed or not, include those on the perfect crystal, and any on an element, but not those behind its hull of competing phases."]}}